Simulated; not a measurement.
{"formula": "BaCa2PtO5", "space_group": "Immm", "property": "spin–orbit splittings at the band edges", "method": {"name": "r²SCAN with spin–orbit coupling", "program": "dft", "known_error": "In our tests on 11 semiconductors with no atom heavier than tellurium, r²SCAN's split-off energies were typically 5% under the measured ones (in Carrier and Wei, arXiv:cond-mat/0403409), while its gaps are usually too narrow, and its spin splittings have had only one test against measurement (Sakano et al., arXiv:1205.3005)."}, "notes": ["The bands, and so the gap, were made self-consistent with spin–orbit coupling, with no atom moved.", "The crystal has an inversion, which with time reversal keeps every level twofold, so no band's spins are split.", "Coordinates of k are in the reciprocal axes of the conventional cell."], "caution": "The crystal's structure or ground state is in some doubt; see the notes after the results.", "structure": {"cell": {"a": 3.919, "b": 5.79, "c": 11.159}, "sites": [["Ba", "2a", 0, 0, 0], ["Ca", "4j", 0.5, 0, 0.2876], ["Pt", "2c", 0.5, 0.5, 0], ["O", "2d", 0.5, 0, 0.5], ["O", "8l", 0, 0.2346, 0.3639]], "relaxed_in": "r²SCAN", "starting_structure": "a calculated one from the Alexandria database"}, "values": {"r²SCAN_gap_without_the_coupling_eV": 0.31, "r²SCAN_gap_with_the_coupling_eV": 0.27, "valence_top_at": "near k = (0.5, 0, 0)", "conduction_bottom_at": "Γ", "valence_spin_splitting_meV": 0, "valence_spin_splitting_coefficient_α_eV_Å": 0, "conduction_spin_splitting_meV": 0, "conduction_spin_splitting_coefficient_α_eV_Å": 0}, "ground_state": {"method": "r²SCAN", "program": "dft", "energy_above_hull_meV_per_atom": 33, "magnetic_order": "none"}, "notes_on_the_results": {"notes": ["Without the coupling, neither edge is a threefold level that lies clear of the other bands, so no split-off energy is given.", "The remaining notes are on the crystal's structure and ground state.", "In r²SCAN, a gap as narrow as this crystal's is often half the real one, or less."]}, "run_times": {"this_property": ["r²SCAN+SOC single point with band energies (9 atoms, 120 k-points, with a search for the band edges over many further k-points): 18 s on 16 vCPUs (AMD EPYC)."]}}